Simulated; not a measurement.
{"formula": "Ba2LaIrO6", "space_group": "R-3", "property": "magnetic ordering temperature, exchange couplings and magnons", "method": {"name": "r²SCAN linear response, with a classical Monte Carlo", "program": "The DFT code and UppASD 6.0.2"}, "notes": ["These values belong to the calculated collinear order, which may well not be the real one, and another order would have others.", "The spins are turned slightly, with all the electrons free to relax, and the energy is mapped on E = −Σ J e·e over pairs of unit vectors, so a positive J favours parallel spins.", "The Curie–Weiss temperature is much rougher than an ordering temperature, and can have the wrong sign where couplings compete.", "A coupling's neighbours are the number of such pairs that an atom of its first site has, on average.", "The values leave out spin–orbit coupling.", "The remaining notes are on the crystal's structure and ground state.", "Without a U, r²SCAN can turn an insulating oxide or halide with moments into a metal.", "The magnetic orders were compared without spin–orbit coupling, which is strong on Ir, and can change which is lowest.", "r²SCAN can give a metal moments that are too large, or that the real one lacks, and can choose the wrong order."], "caution": "Some of these results are doubtful; see the notes after them.", "values": {"curie_temperature_K": 207, "mean_field_temperature_K": 267, "curie_weiss_temperature_K": 267, "model_keeps_the_order": true, "magnon_bandwidth_meV": 94, "spin_wave_stiffness_meV_Å2": 376, "exchange_stiffness_pJ_per_m": 1.9, "mean_spins_with_what_they_induce_μB": {"Ir": 2.0}, "chief_couplings": [{"pair": "Ir–Ir", "distance_Å": 6.03, "neighbours": 6, "J_meV": 6.73}, {"pair": "Ir–Ir", "distance_Å": 6.09, "neighbours": 6, "J_meV": 5.32}, {"pair": "Ir–Ir", "distance_Å": 10.52, "neighbours": 12, "J_meV": -0.09}]}, "structure": {"cell": {"a": 6.095, "c": 14.675}, "sites": [["Ba", "6c", 0, 0, 0.2519], ["La", "3a", 0, 0, 0], ["Ir", "3b", 0, 0, 0.5], ["O", "18f", 0.0312, 0.4758, 0.2432]], "relaxed_in": "r²SCAN", "starting_structure": "a calculated one from the Materials Project"}, "ground_state": {"method": "r²SCAN", "program": "dft", "energy_above_hull_meV_per_atom": 0, "magnetic_order": "ferromagnetic"}, "notes_on_the_results": {"notes": ["An oxide or a halide without a gap is often a false metal, whose couplings can be far from the real crystal's.", "In this calculation it is a metal. The moment on O (0.13 μB) counts as induced, and not as a spin. Induced moments are by Hirshfeld's partitioning.", "All of one atom's couplings add up to: Ir +69.0 meV. The model fades them out between 12 and 24 Å, and each sum is of the faded ones, though the chief couplings are given whole.", "In the model this order is stable against every small turn, so no spiral, canting or other order lies lower.", "The magnons are from linear spin-wave theory without anisotropy. The higher magnons would be broadened by the electrons' spin flips.", "The response is on a k-mesh of 512 points, with a smearing of 0.1 eV.", "A metal's distant couplings converge slowly. In our test on 142 metals of up to 16 atoms, by the force theorem, a k-mesh 1.5 times as fine, with the couplings faded out by 36 Å, changed the mean-field temperature by a median 1%. It changed those stiffnesses and magnon speeds that we would give as values by a median 3%, and one in ten by over 14%, and it reversed the order's stability against small turns in 9 of the metals.", "The remaining notes are on the crystal's structure and ground state.", "The Ir ions lie on a symmetry axis and, by a rough count from the net moment, may have their d level partly filled. Uniform strains that split it led to no clearly lower state, but no run started from a Jahn–Teller distortion that alternates from ion to ion. So r²SCAN could have missed a gap that needs such a distortion, or an order of the orbitals or charges.", "Spin–orbit coupling takes the ground state's density of states at the Fermi level from 0.28 to 0.19 per eV per atom.", "By the formula's charges, its Ir has four 5d electrons, and in an octahedron spin–orbit coupling usually leaves such an ion with no moment (J = 0). So the real crystal may well have no moments on Ir, and no order of them. In our tests K₂OsBr₆ and Ba₂YIrO₆ kept their moments even with the coupling, though both are really non-magnetic (Warzanowski et al., doi:10.1103/PhysRevB.108.125120, 2023; and Hammerath et al., arXiv:1707.06027, 2017)."]}, "run_times": {"this_property": ["r²SCAN single point (10 atoms, 98 k-points, spin-polarised, light settings): 9 s on 4 vCPUs (AMD EPYC).", "r²SCAN single point with exchange couplings (10 atoms, 8×8×8 k-mesh, spin-polarised): 3.3 min on 8 vCPUs (Intel Xeon).", "UppASD, classical Heisenberg Monte Carlo temperature scan with the model's ground state and spin waves (1 spin and 184 couplings per cell, supercells of some thousands of spins): 2.7 min on 2 vCPUs (AMD EPYC).", "Together these used 32 vCPU-minutes."]}}